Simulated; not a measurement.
{"step": "Co(CH3NC(CH3)NCH2)* → Co* + CH3NC(CH3)NCH2*", "face": "CoSi₂(110)", "about": "Part of a network of reactions for the thermal atomic layer deposition of CoSi2 on itself. The slab was cut from the crystal at rev-vdW-DF2's lattice (a = 5.349 Å), and is 7.6 Å thick, with its lowest 60% of atoms held and Co and Si outermost. In rev-vdW-DF2 its surface energy is 16% above that of the lowest face that was tried, (111), at chemical potentials midway between those of the film's equilibria with its two neighbouring solids. In rev-vdW-DF2's tests of this slab with Cl, CO and an adatom, a finer k-mesh than the energies' moved an energy of adsorption by up to 0.03 eV (1.8%), a wider cell (where the site was the same) by 0.02 eV (1.3%), and more held layers by 0.03 eV (1.8%), where the percentages are of those energies' mean size.", "method": "Plane-wave PAW DFT in our DFT code. rev-vdW-DF2 made the structures and vibrations, from starts that learned potentials proposed, and r²SCAN+rVV10, optB88-vdW and RPBE are single points on those structures. optB88-vdW is close kin to rev-vdW-DF2, so their agreement shows little, and RPBE has no dispersion, so it binds large fragments too weakly. A star marks what is adsorbed. Each fragment is alone in its cell on a clean face, where a film that grows is crowded and rough. Energies are electronic, with no zero-point energy unless they say so. The slab is Co30Si60, with its lowest 54 atoms held, in a cell of 1.21 nm² by 25 Å, with a dipole correction. Its k-mesh is 2×2 shifted for structures and 3×3 shifted for energies, which are extrapolated from a Gaussian smearing of 0.2 eV. Each energy had a search for lower electronic states. rev-vdW-DF2's also tested for a magnet, and the other methods have spin only where it found one. Wavenumbers are with the slab held still, so by the reduced mass the stretch of a bond to one of its atoms is too low, by up to about half where that atom is much the lighter. Reactants and products are each at their lowest found, and apart, from runs that aren't among those timed here. Atoms count as bonded within 1.22 times the sum of their covalent radii plus 0.1 Å, and hollows of different stacking aren't told apart.", "search": "The learned potential PET-MAD began 32 scans, and refined the lowest, which it also tried at 24 other places. Another learned potential climbed from 32 copies of the lowest tops. DFT tried 2 of the lowest paths, and a lower one may exist. Moves between sites and conformers are taken to be faster than the step. One calculator jumped between all these structures, which is the likely cause of any warning on its trajectory's energy.", "known_errors": ["Against 15 barriers of small molecules on Ru, Rh, Ir and NiAl, derived from measurements (three are those of functionals that match molecular beams, one of them RPBE), the mean absolute error was 0.41 eV (46% of the mean size) in rev-vdW-DF2, 0.50 (55%) in r²SCAN+rVV10, 0.35 (39%) in optB88-vdW and 0.16 (18%) in RPBE. On average rev-vdW-DF2 put the 7 from the gas 0.56 eV (77%) too low, the 5 splittings on the surface 0.29 eV (31%) too low and the 3 recombinations 0.28 eV (22%) too high. In rev-vdW-DF2, 29 differences between them of over 0.2 eV (0.87 on average) were 58% off, and 86% had the right sign. So rev-vdW-DF2 missed our pass mark (0.2 eV and 25%, with differences under 50% off and 85% right in sign). RPBE met it. Trends between faces are barely tested. No measured case had a halogen, a precursor or a large ligand, or was on Mo or a silicide.", "In all 26 whole reactions that were checked against tabulated enthalpies (of metal halides, carbonyls and RuO₄), all four methods put the way from the gaseous precursor to the film too far uphill, by a mean 1.6 to 1.9 eV a molecule (47% to 57% of the mean size). Their spread doesn't show this error, and how it's shared among the steps is unknown.", "A random 162 steps were searched again on PET-MAD alone, about three times as hard and from another seed. In rev-vdW-DF2 its top was over 0.1 eV lower (about 14% of a typical barrier) in 24, and that much higher in 11. Only 10 of the lower ones were converged saddles that lead to the products, and those were at most 0.5 eV lower.", "As a test of the program alone, VASP made r²SCAN+rVV10 single points on the same structures for 1099 steps of smaller fragments without spin. Its barriers differed from our DFT code's by a mean 0.004 eV (0.6% of their mean size), and by at most 0.03."], "outcome": "The top is a saddle that was converged on DFT's forces, with a negative curvature along its mode. DFT relaxations from its two sides gave the structures before and after it. Those could stop at 0.05 eV/Å, so either may be a shelf and no true minimum.", "top_above_the_reactants_eV": {"rev-vdW-DF2": 0.28, "r²SCAN+rVV10": 0.27, "optB88-vdW": 0.34, "RPBE": 0.23, "range": "0.11 eV, 39% of their mean size (0.07 eV without RPBE)"}, "reaction_energy_eV": {"rev-vdW-DF2": -0.69, "r²SCAN+rVV10": -0.72, "optB88-vdW": -0.71, "RPBE": -0.81, "range": "0.12 eV, 16% of their mean size (0.03 eV without RPBE)", "signs": "agree"}, "rates": {"about": "By transition-state theory, at kT/h over the highest in free energy of the top and the two sides, with no tunnelling, diffusion or count of equivalent paths. Where two fragments meet, a constant is per site, and is to be multiplied by both coverages. The adsorbate's atoms vibrate harmonically on a rigid slab, with imaginary modes and those under 50 cm⁻¹ raised to that, which understates the entropy of what is loosely bound.", "°C": [200, 300, 400], "forward": {"rev-vdW-DF2_zero_point_change_to_the_top_eV": -0.05, "rev-vdW-DF2_prefactor_over_the_top_at_300_°C_per_s": "1.1e+13", "log10_rate_constant_per_s": {"rev-vdW-DF2": [10.5, 11.0, 11.3], "r²SCAN+rVV10": [10.6, 11.0, 11.4], "optB88-vdW": [9.9, 10.5, 10.9], "RPBE": [11.0, 11.4, 11.7], "range": [1.1, 0.9, 0.8], "range_without_RPBE": [0.7, 0.5, 0.5]}}, "backward": {"rev-vdW-DF2_zero_point_change_to_the_top_eV": -0.05, "rev-vdW-DF2_prefactor_over_the_top_at_300_°C_per_s": "6.7e+12", "log10_rate_constant_per_s": {"rev-vdW-DF2": [2.9, 4.7, 5.9], "r²SCAN+rVV10": [2.7, 4.5, 5.8], "optB88-vdW": [2.1, 4.0, 5.4], "RPBE": [2.2, 4.1, 5.4], "range": [0.8, 0.7, 0.5], "range_without_RPBE": [0.8, 0.7, 0.5]}}}, "in_rev-vdW-DF2": {"apart": {"Co(CH3NC(CH3)NCH2)*": "Co to 4 Co and 6 Si; C to 1 Si; N to 1 Si; N to 1 Co", "Co*": "Co to 4 Co and 6 Si", "CH3NC(CH3)NCH2*": "C to 1 Si; N to 1 Si; N to 1 Co"}, "along_the_path": {"before": {"eV_against_the_top_on_the_structures_mesh": -0.23, "parting_Co1–C2_Å": 2.05, "bonded": "Co to 4 Co and 6 Si; N to 1 Si; N to 1 Co"}, "top": {"eV_against_the_top_on_the_structures_mesh": 0.0, "parting_Co1–C2_Å": 2.19, "bonded": "Co to 4 Co and 6 Si; C to 1 Si; N to 1 Si; N to 1 Co"}, "after": {"eV_against_the_top_on_the_structures_mesh": -0.45, "parting_Co1–C2_Å": 3.31, "bonded": "Co to 4 Co and 6 Si; C to 1 Si; N to 1 Si; N to 1 Co"}}, "at_the_top": {"bonds_to_the_slab_Å": {"Co1–Si(s)": [2.34, 2.35, 2.35, 2.4, 2.43, 2.58], "Co1–Co(s)": [2.58, 2.62, 2.65, 2.76], "C2–Si(s)": [2.26], "N5–Si(s)": [1.79], "N11–Co(s)": [1.97]}, "own_bonds_Å": {"Co1–C2": 2.19, "C2–N5": 1.44, "N5–C6": 1.36, "C6–C7": 1.5, "C6–N11": 1.32, "N11–C12": 1.46}, "bader_charge_e": -1.1, "bader_charges_e": {"Co1": -0.1, "C2": -0.05, "N5": -1.45, "C6": 1.03, "C7": 0.02, "N11": -1.12, "C12": 0.33}, "work_function_eV": {"clean": 5.09, "with_it": 3.95}, "d_band_centre_of_the_bonded_atoms_when_clean_eV": -1.29, "largest_move_of_a_slab_atom_Å": 0.23, "wavenumbers_cm-1": "198i 55 88 119 135 145 186 201 215 228 263 289 329 374 379 490 545 554 660 850 965 1005 1010 1046 1089 1115 1131 1178 1354 1374 1379 1391 1418 1430 1443 1457 1524 2884 2912 2957 2958 2978 3013 3020 3055", "structure_Å": "Co1 0.00 0.00 0.00; C2 0.57 -1.13 1.79; H3 1.50 -1.21 2.38; H4 -0.03 -0.31 2.23; N5 -0.14 -2.37 1.63; C6 -0.35 -3.36 2.54; C7 0.07 -3.15 3.97; H8 0.56 -2.18 4.08; H9 -0.80 -3.16 4.64; H10 0.76 -3.94 4.29; N11 -0.93 -4.45 2.09; C12 -1.29 -5.52 3.02; H13 -1.12 -5.26 4.07; H14 -2.35 -5.78 2.88; H15 -0.71 -6.43 2.78; Co(s) -0.67 1.66 -1.86; Co(s) 0.53 -1.88 -1.79; Si(s) 1.25 0.36 -1.96; Si(s) -1.37 -0.53 -1.94; Co(s) 2.47 0.87 -0.08; Co(s) -2.58 -0.97 -0.08; Si(s) -2.04 1.27 0.04; Si(s) -0.83 -2.44 -0.02; Si(s) 0.61 2.26 0.01; Si(s) 1.92 -1.35 -0.01; Co(s) -1.32 -4.70 0.17"}}, "run_times": ["a search for a fragment's poses with the learned potential PET-MAD (105 atoms): 1,557 s on 16 vCPUs (AMD EPYC).", "a search for a step's saddles with the learned potential PET-MAD (105 atoms): 2,710 s on 16 vCPUs (AMD EPYC).", "rev-vdW-DF2 search for a saddle and its ends in our DFT code, with the learned potential PET-MAD choosing the steps (105 atoms): 2,650 s on 16 vCPUs (AMD EPYC).", "rev-vdW-DF2 relaxation of a slab in our DFT code (90 atoms): 25 s on 16 vCPUs (AMD EPYC).", "rev-vdW-DF2 single point on a slab in our DFT code, with a search for lower electronic states, 3 runs (90 to 105 atoms): 59 to 470 s each on 16 vCPUs (AMD EPYC, Intel Xeon).", "r²SCAN+rVV10 single point on a slab in our DFT code, with a search for lower electronic states, 2 runs (90 to 105 atoms): 132 to 145 s each on 16 vCPUs (AMD EPYC).", "optB88-vdW single point on a slab in our DFT code, with a search for lower electronic states, 2 runs (90 to 105 atoms): 90 to 154 s each on 16 vCPUs (Intel Xeon).", "RPBE single point on a slab in our DFT code, with a search for lower electronic states, 2 runs (90 to 105 atoms): 38 to 136 s each on 16 vCPUs (AMD EPYC, Intel Xeon).", "searches for saddles and their ends with a learned potential, and not DFT (105 atoms): 43 s on one shared H100.", "rev-vdW-DF2 force constants of an adsorbate by finite differences in our DFT code, 3 runs (105 atoms): 526 to 966 s each on 16 vCPUs (AMD EPYC, Intel Xeon)."]}